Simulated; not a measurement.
{"formula": "ScZrNiPt", "space_group": "F-43m", "property": "optical response and colour of a metal", "method": {"name": "r²SCAN", "program": "dft", "known_error": "In our tests on 21 metals, its reflectance near 633 nm missed the measured one by 4 percentage points in the median, but by 19 to 28 in copper, TiN and AuAl₂, and in an earlier test by 38 in VN."}, "notes": ["The spectrum is that of independent particles, without local fields or spin–orbit coupling. The free electrons' damping isn't calculated, but taken as 0.1 eV. The transitions between bands are smeared by 0.1 eV, and their lifetimes, which would smooth peaks and dips, are left out.", "A reflectance is a flat surface's at normal incidence, and the colour is that of its mirror reflection in daylight. They and ε are means over polarisations. The film is free-standing and has that mean ε, and the sunlight is AM1.5G. The sphere is far smaller than the wavelength, and a value for a range is a mean over photon energy. The dip is the lowest clear local minimum from 390 to 750 nm, and its place is only rough.", "The lowest plasmon is taken as the first energy at which ε₁ rises through zero with an ε₂ under 2, or under 5 if that zero is sharp. The strongest peak of energy loss can lie far higher. Over 8 eV ε₁ often grazes zero, so the plasmon can be many eV wide, and another zero could have counted. Its energy hasn't been tested against measurement."], "values": {"unscreened_plasma_energy_of_free_electrons_eV": 5.08, "lowest_plasmon_eV": 12.79, "interband_onset_eV": null, "reflectance_percent": {"450 nm": 36, "550 nm": 40, "633 nm": 48, "650 nm": 49}, "permittivity_at_633_nm": {"ε1": -2.3, "ε2": 10}, "dip_in_reflectance": {"wavelength_nm": 420, "reflectance_percent": 35}, "interband_ε2": {"0.5 eV": 95, "0.75 eV": 26, "1 eV": 18, "1.25 eV": 14, "1.5 eV": 12, "2 eV": 9.7, "3 eV": 9.6, "5 eV": 12}, "plasmonic_quality_−ε1/ε2_at_633_nm": 0.22, "colour_CIELAB": {"L*": 70, "a*": 5, "b*": 6, "C*": 8}, "sunlight_absorbed_by_an_opaque_piece_percent": 41, "daylight_through_a_10_nm_film_percent": 42, "absorption_of_a_small_sphere_in_water_um2_per_um3": {"400 to 700 nm": 21, "700 to 1350 nm": 7.6}, "mean_interband_ε2_from_800_to_2500_nm": 25}, "structure": {"cell": {"a": 6.506}, "sites": [["Sc", "4a", 0, 0, 0], ["Zr", "4b", 0.5, 0.5, 0.5], ["Ni", "4c", 0.25, 0.25, 0.25], ["Pt", "4d", 0.75, 0.75, 0.75]], "relaxed_in": "r²SCAN", "starting_structure": "a calculated one from the Alexandria database"}, "ground_state": {"method": "r²SCAN", "program": "dft", "energy_above_hull_meV_per_atom": 107, "magnetic_order": "none"}, "notes_on_the_results": {"notes": ["The mean ε₁ first rises through zero at 2.21 eV, but with an ε₂ of 9.3 that is too damped to count as a plasmon. The lowest zero that is sharp, or has little loss, is the plasmon at 12.79 eV.", "Up to 8 eV, the mean ε₂ of the transitions between bands has local peaks of 13 at 3.5 eV and 15 at 5.2 eV. It is already over 1 at 0.3 eV, the lowest energy that is looked at, so no onset is given. A clear window, in which it stays under 1 just above the plasmon, is looked for only where the plasmon lies under 5 eV.", "Between 0.5 and 5 eV, a small sphere of it in water absorbs with its most prominent peak at 4.56 eV, where its cross-section for each volume is 39 μm² per μm³ and ε is 1.9 + 9.4i. The sphere's plasmon needs ε₁ near −3.5 and a small ε₂."]}, "run_times": {"this_property": ["r²SCAN single point with independent-particle optics (4 atoms, 1,024 k-points, 74 bands, k·p interpolation between the k-points): 35 s on 4 vCPUs (Intel Xeon)."]}}